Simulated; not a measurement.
{"formula": "Cu2MnO4", "space_group": "I4_1/amd", "property": "electric field gradients and quadrupole couplings", "method": {"name": "r²SCAN+U (U = 3 eV on Cu and 1.7 eV on Mn)", "program": "dft", "known_error": "In our tests on 74 crystals, none a known magnet or with a U, 83 quadrupole couplings lay typically 10% from the measured ones, but small ones can be far off, and in four salts with nearly degenerate d orbitals Fe's Mössbauer splittings were mostly 1.6 to 3 times too large."}, "notes": ["The gradients are for atoms at rest. Vzz is the tensor's principal value of largest size. A coupling is the size of eQVzz/h, for the isotope's tabulated quadrupole moment Q (Stone, IAEA, INDC(NDS)-0833, 2021).", "The gradients are those of the magnetic state, whose order, uneven filling of the orbitals or slight distortion can give a site a gradient or an asymmetry that the structure's symmetry forbids. Where it makes a site's atoms differ, the largest is given. An NQR line leaves out the hyperfine field of that order, which would split it.", "The remaining notes are on the crystal's structure and ground state.", "In our tests on oxides of divalent Mn or Ni, the gap in r²SCAN with a U was mostly too narrow, by up to 1.8 eV.", "r²SCAN+U can choose the wrong magnetic order, or give one to a crystal that really has none."], "caution": "The crystal's structure or ground state is in some doubt; see the notes after the results.", "structure": {"origin_choice": 2, "cell": {"a": 5.483, "c": 10.554}, "sites": [["Cu", "8c", 0, 0, 0], ["Mn", "4b", 0, 0.25, 0.375], ["O", "16h", 0, 0.0239, 0.7462]], "relaxed_in": "r²SCAN+U (U = 3 eV on Cu and 1.7 eV on Mn)", "starting_structure": "a calculated one from the Alexandria database"}, "values": {"sites": {"Cu": {"Vzz_1e21_V_per_m2": -15.0, "asymmetry": 0.17, "Vzz_axis": "along c", "isotope": "63Cu", "quadrupole_coupling_size_MHz": 79.7, "highest_NQR_line_MHz": 40.0}, "Mn": {"Vzz_1e21_V_per_m2": -1.18, "asymmetry": 0.0, "isotope": "55Mn", "quadrupole_coupling_size_MHz": 9.43, "highest_NQR_line_MHz": 2.83}, "O": {"Vzz_1e21_V_per_m2": -10.7, "asymmetry": 0.04, "isotope": "17O", "quadrupole_coupling_size_MHz": 6.61, "highest_NQR_line_MHz": 1.98}}}, "ground_state": {"method": "r²SCAN+U", "program": "dft", "energy_above_hull_meV_per_atom": 244, "magnetic_order": "antiferromagnetic"}, "notes_on_the_results": {"notes": ["By Löwdin's projections, Cu's d orbitals hold 9.20 electrons, and dxy + dx²−y² − (dxz + dyz)/2 − dz² is −0.70, with z along the axis of Vzz. These counts move charge from anions to cations, so they compare only between sites with like neighbours, and to about 0.03 electron. A positive imbalance makes Vzz more positive, but uneven p orbitals, which aren't counted, often outweigh it.", "The remaining notes are on the crystal's structure and ground state.", "The electrons with a U may settle in several states, and this is the lowest that a search found in this cell."]}, "run_times": {"this_property": ["r²SCAN+U single point with electric field gradients (14 atoms, 245 k-points, spin-polarised): 37 s on 4 vCPUs (AMD EPYC).", "r²SCAN+U single point (14 atoms, 245 k-points, spin-polarised): 41 s on 4 vCPUs (AMD EPYC).", "Together these used 5.2 vCPU-minutes."]}}